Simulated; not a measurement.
{"formula": "Nb3Sn", "space_group": "Pm-3n", "property": "sound speeds, the Debye temperature, and rough estimates of the thermal conductivity", "method": {"name": "Christoffel's equation for sound, starting from the crystal as relaxed in revPBE+D3", "program": "dft", "run_in": "revPBE+D3", "by_quantity": ["Debye temperature, longitudinal speed of sound, transverse speed of sound: revPBE+D3, from the elastic constants"], "in_general": "The elastic constants, from strained cells in the ground state's own method, give the speeds and the Debye temperature. Cahill's model gives the conductivity of a glass, and Slack's formula a rough one for the crystal, with no scattering calculated and the anharmonicity guessed from Poisson's ratio. In our test on 51 measured crystals, with r²SCAN's elastic constants, Slack's was typically off by a factor of 2.6, either way. The ground state's own program gives the stresses. Our own scripts fit the elastic constants to them, and apply the published formulas."}, "structure": {"cell": {"a": 5.221}, "sites": [["Nb", "6c", 0.25, 0, 0.5], ["Sn", "2a", 0, 0, 0]], "relaxed_in": "revPBE+D3", "starting_structure": "a measured one from the Crystallography Open Database"}, "values": {"longitudinal_sound_speed_of_a_polycrystal_in_km/s": 5.13, "shear_sound_speed_of_a_polycrystal_in_km/s": 2.21, "Debye_mean_of_the_sound_speeds_in_km/s": 2.49, "highest_sound_speed_in_any_direction_in_km/s": 5.27, "lowest_sound_speed_in_any_direction_in_km/s": 2.06, "acoustic_impedance_of_a_polycrystal_in_MRayl": 47.5, "Debye_temperature_from_the_elastic_constants_in_K": 284, "least_lattice_thermal_conductivity_at_300_K_by_Cahill's_model_in_W/(m_K)": 0.71, "lattice_thermal_conductivity_at_300_K_by_Slack's_formula_in_W/(m_K)": null}, "notes_on_the_results": {"notes": ["Sound, from the elastic constants by the DFT code's revPBE+D3: in a polycrystal 5.13 km/s lengthwise and 2.21 in shear, from a bulk modulus of 183 GPa, a shear modulus of 45.1 GPa and a density of 9.27 g/cm³. Its acoustic impedance is 47.5 MRayl.", "The three waves' speeds in km/s are 5.27, 2.06 and 2.06 along a. Over all directions they range from 2.06 to 5.27.", "Debye temperature: 284 K, from a mean speed of 2.49 km/s, which is over the single crystal's directions and weights the slowest waves most.", "Cahill's model gives 0.71 W/(m K) at 300 K for the conductivity that its lattice would have as a glass, which is roughly the least that it could have.", "In revPBE+D3 it is a metal, whose electrons carry and scatter heat, so Slack's estimate is left out."]}, "run_times": {"this_calculation": ["revPBE+D3 relaxation in a fixed cell for the elastic constants, 2 runs (8 atoms, 13×13×13 k-mesh, 6 steps): 29 to 35 s each on 16 vCPUs (AMD EPYC)."]}}